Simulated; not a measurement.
{"material": "amorphous B₄₅N₄₀H₁₅ at 2.411 g/cm³", "nominal_atomic_percent": {"B": 45.0, "H": 15.0, "N": 40.0}, "how_its_cells_were_made": "Learned potentials (NEPs) cooled 6 melts of about 112 atoms (starting temperature 4000 K) at 8.8 to 140 K/ps, at the stated density. Of several coolings of each, the amorphous one of lowest energy was annealed by the learned potential PET-MAD. The amorphous ones were 5 from NEP89. VASP, in r²SCAN+rVV10 without spin, then relaxed each glass's atoms at 0 K. Springs hindered gas molecules from forming while it was hot. The density is an input. So fast a quench leaves far more dangling bonds than a real film has, and the composition may really crystallise or unmix.", "remarks": ["Some of these results are doubtful; see the notes after them."], "cells": 5, "density": {"method": "It's an input.", "g_per_cm3": 2.41}, "pressure": {"method": "The static pressure at that density, in r²SCAN+rVV10 by our DFT code.", "known_error": "It was within 1.5 GPa of VASP's in 19 films. It depends on the quench, and isn't a prediction of a deposited film's stress.", "gpa": 3.3}, "thermal_conductivity": {"method": "Calculated by the harmonic theory of Allen and Feldman, in r²SCAN+rVV10 without spin, by our plane-wave PAW DFT code. That relaxed each cell's atoms again at its volume, to 0.003 eV/Å, and found its force constants by perturbation theory, at 500 eV and the k-point (¼, ¼, ¼). They were interpolated to 4×4×4 wavevectors, with the long-ranged forces of the Born charges. A mode's diffusivity sums its couplings to the others by the heat flux, and we gave that sum's delta function a Gaussian's standard deviation of 2.3 to 2.4 meV, which is four spacings of the lower half of the modes. The modes have Bose–Einstein statistics, and the structure is frozen at every temperature. Anharmonicity, the long free paths of sound waves, any electrons' heat and a film's interfaces are left out.", "known_error": "It failed its check, and can read far too low. For 17 films of silicon nitride, silicon and carbon at room temperature, it gave a median 0.7 of the measured value, and 0.4 to 1.0 for eight in ten. It told them apart no better than one constant does. Hydrogenated silicon came out at a third of the measured value, and a bulk diamond-like carbon at under a tenth. Three carbon films read 0.8 to 1.5 at room temperature, and 0.4 to 0.9 at 100 K.", "numerical_tests": "In tests on ten networks' cells, more k-points moved the value at 300 K by 1% or less, and the Born charges' forces by up to 3%. Twice the atoms raised silicon's by 11%. VASP's force constants, with our own sum, agreed within about 1% in one cell.", "cautions": ["Some of these results are doubtful; see the notes after them."], "at_300_k_w_per_m_k": 1.52, "its_standard_error_over_the_cells": 0.02, "by_cell_at_300_k_w_per_m_k": {"1": 1.56, "2": 1.55, "3": 1.5, "4": 1.47, "5": 1.52}, "thermal_diffusivity_at_300_k_mm2_per_s": 0.694, "by_temperature_w_per_m_k": {"100 K": 0.414, "150 K": 0.729, "200 K": 1.03, "250 K": 1.3, "300 K": 1.52, "400 K": 1.86, "500 K": 2.09, "600 K": 2.24}, "notes_on_the_results": {"cautions": ["In every cell, halving or doubling the Gaussian changes the value at 100 K by 15 to 23%."]}}, "minimum_thermal_conductivity": {"method": "Cahill and Pohl's formula, for comparison, with the speeds of sound from Voigt's averages of VASP's r²SCAN+rVV10 elastic constants. For those a learned potential proposed how the ions follow a strain.", "known_error": "For 17 films, the value at 300 K was a median 0.75 of the measured one, and 0.55 to 1.5 for eight in ten. It told them apart no better than one constant does.", "longitudinal_and_transverse_speeds_km_per_s": [11.3, 6.5], "at_300_k_w_per_m_k": 1.9, "at_high_temperature_w_per_m_k": 3.6}, "thermodynamics": {"method": "Our harmonic sums over the same r²SCAN+rVV10 modes of our DFT code, at constant volume.", "known_error": "They weren't checked against measurements. They leave out anharmonicity, expansion, the glass transition and the configurational entropy.", "heat_capacity_j_per_g_k": {"100 K": 0.155, "150 K": 0.331, "200 K": 0.527, "250 K": 0.723, "300 K": 0.908, "400 K": 1.22, "500 K": 1.46, "600 K": 1.64}, "vibrational_entropy_at_300_k_j_per_k_and_mole_of_atoms": 6.05, "zero_point_energy_mev_per_atom": 168.0}, "vibrations": {"method": "Our sums over the same harmonic r²SCAN+rVV10 modes and Allen–Feldman diffusivities of our DFT code, with the cells pooled. A participation ratio is 1 where all atoms share a mode's energy equally.", "known_error": "They weren't checked against measurements. In four cells of various glasses, VASP's wavenumbers agreed within about 5 cm⁻¹ (root mean square). So small a cell describes the lowest band poorly, and overstates a localised mode's participation ratio.", "columns": ["per cent of the modes", "their mean diffusivity in mm²/s", "per cent of the conductivity at 300 K", "their mean participation ratio at Γ", "per cent of the infrared intensity at Γ, by the Born charges of every cell"], "by_wavenumber_per_cm": {"0 to 200": [3.7, 1.487, 19.6, 0.33, 0.3], "200 to 400": [12.5, 0.803, 31.4, 0.38, 1.5], "400 to 600": [16.4, 0.663, 25.6, 0.46, 3.5], "600 to 800": [17.8, 0.539, 15.5, 0.43, 7.9], "800 to 1000": [13.4, 0.387, 5.1, 0.33, 13.3], "1000 to 1200": [14.5, 0.235, 1.9, 0.28, 24.7], "1200 to 1400": [12.1, 0.23, 0.8, 0.23, 28.0], "1400 to 1600": [4.4, 0.195, 0.1, 0.13, 11.6], "1600 to 1800": [0.2, 0.003, 0.0, 0.01, 0.3], "1800 to 2000": [0.1, 0.012, 0.0, 0.01, 0.5], "2000 to 2200": [0.2, 0.016, 0.0, 0.01, 0.7], "2200 to 2400": [0.7, 0.01, 0.0, 0.01, 2.6], "2400 to 2600": [0.5, 0.001, 0.0, 0.01, 0.8], "2600 to 2800": [0.5, 0.001, 0.0, 0.01, 0.6], "2800 to 3000": [0.1, 0.0, 0.0, 0.01, 0.0], "3000 to 3200": [0.2, 0.006, 0.0, 0.01, 0.9], "3200 to 3400": [1.2, 0.002, 0.0, 0.01, 1.8], "3400 to 3600": [1.3, 0.001, 0.0, 0.01, 1.0], "3600 to 3800": [0.1, 0.0, 0.0, 0.01, 0.1]}}, "dielectric_response": {"method": "Perturbation theory in r²SCAN+rVV10 by our DFT code, on a shifted 2×2×2 mesh, with the ions' part from the harmonic modes at Γ. One soft mode can dominate that part in a cell, so these are medians over every cell.", "known_error": "These weren't checked against measurements, and defect levels in a quenched cell's gap can inflate them. In 16 cells the electronic constant was a median 7% above that of a method in VASP, and the static one 11%.", "electronic_dielectric_constant": 4.7, "static_dielectric_constant": 7.77, "mean_born_charges_e": {"B": 1.82, "H": 0.01, "N": -2.09}}, "notes_on_the_results": {"remarks": ["1 of the 6 melts ended with crystallites or stacked layers, and is left out."]}, "run_times": ["r²SCAN+rVV10 relaxation, perturbation theory with a field and Allen–Feldman sums in our DFT code, 5 runs (110 to 112 atoms): 440 to 560 s each on 16 vCPUs (AMD EPYC)."]}